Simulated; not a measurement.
{"material": "amorphous SiO₂/largely crystalline HfO₂ with an oxide layer of 75% Ba and 25% Ge", "family": "dipole layers between amorphous silica and largely crystalline hafnia", "design": {"dopant": "Ba", "codopant": "Ge", "share": 25}, "added_cations_1e14_per_cm2": {"Ba": 5.44, "Ge": 1.81}, "method": "Learned potentials made this structure. NEP89 quenched the two films, and PET-MAD relaxed them, and then, with every mass set to 25 u, melted the middle of the stack at 5000 K, held it at 3200 K for 4.5 ps, cooled it to 1400 K in 9 ps and then to 100 K, and relaxed it. r²SCAN at 500 eV (PAW, Γ point, dipole correction) then relaxed it for up to 12 steps, towards 0.12 eV/Å. Atoms tagged 0 stayed where the potentials put them, and those tagged 2 moved as one body. The undoped stacks' and crystalline oxides' values were calculated beforehand in the DFT code, with the same PAW files. A threshold shift is the vacuum step of a blank, which is the same stack with a layer of HfO₂, less this stack's.", "check_against_measurements": "This method missed its check: for six elements, differences between mean shifts were 0.32 V off, where 0.25 was allowed and predicting no change gives 0.44. That supports a large change's direction, and not its size. The other quantities are unchecked. No measured shift was compared for Ba. No measured shift was compared for Ge.", "limits": "There is no silicon channel, gate metal or fixed charge, and the layer was put at the interface by hand. The potentials have no explicit long-range electrostatics. PET-MAD's energies favour large dipoles more than r²SCAN's do, so it probably exaggerates differences between layers. The slab's free faces can set its gap. The melt's height is fixed by an assumed volume for each oxide, which the added thickness mostly repeats.", "note": "This is one small glass. Its step scatters from glass to glass by 0.6 to 1.2 V, depending on the layer, so only the mean of many is a prediction. A state's shares are as the DFT code divides it among the atoms, and another division would give other shares.", "zero_of_the_shifts": "The blank only adds HfO₂ to HfO₂, which should shift nothing, yet its vacuum step lies 0.26 ± 0.05 V from that of the stack with no layer, for an unknown cause. So the zero of these shifts is unsure by about that much, and those from the blank were mostly more negative than the measured ones.", "threshold_shift_of_all_cells_V": {"mean": -1.152, "standard_error": 0.093, "cells": 126, "mean_from_the_stack_with_no_layer": -0.889}, "r2SCAN": {"vacuum_step_hafnia_less_silica_eV": 0.149, "slab_gap_eV": 4.003, "highest_filled_state_shares": {"O": 0.94, "Si": 0.03, "Hf": 0.0, "Ba": 0.03, "Ge": 0.0}, "lowest_empty_state_shares": {"O": 0.7, "Si": 0.23, "Hf": 0.01, "Ba": 0.04, "Ge": 0.02}, "threshold_shift_V": -2.055, "largest_force_left_eV_per_angstrom": 0.107, "dopants": {"Ba": {"effective_coordination_number": 5.76, "oxygen_bond_angstrom": 2.703, "share_of_its_oxygens_on_Si": 0.67, "share_of_its_oxygens_on_Hf": 0.41}, "Ge": {"effective_coordination_number": 3.8, "oxygen_bond_angstrom": 1.764, "share_of_its_oxygens_on_Si": 0.5, "share_of_its_oxygens_on_Hf": 0.25}}, "Si_O_Si_bridges": 41, "oxygens_on_one_Si": 14, "O_O_bonds": 0}, "structure_from_the_learned_potentials": {"cell_angstrom": [10.5, 10.5, 30.0], "elements": "O O O O O Si O Si O O O O Si O Si O Si O Si O O O O Si O Si Si Si O Si O O O Si O Si Si O Si Si O O Si O O Si O Si O O O O O O O Si Si O O O O Si O O O O O O Si O O Si O Hf O O O O Hf Hf O O Hf O O Hf O O Hf O Hf O O O O O Hf O Hf O O O O O O O Hf O O O Hf Hf Hf O O Hf O Hf Hf O O O Hf Hf Hf O O O O O O Hf Hf Hf O O Hf O O O O O O Hf Ba Ba Ge O Ba Ba O Ba O O O O O Ge O O O Ba", "tags": "000101110101011001100000000101101110000000101101110011000101111110111101122221211211221121212222121122221221211221121212221111222112111211111212111111111111111111", "positions_angstrom": [[1.98, 3.914, 8.117], [7.871, 2.614, 8.235], [5.545, 5.747, 6.739], [4.667, 8.024, 10.425], [4.013, 0.08, 6.159], [9.892, 0.943, 11.476], [3.619, 5.48, 10.195], [2.245, 5.64, 11.016], [9.98, 6.447, 5.358], [8.937, 7.21, 16.772], [4.756, 4.007, 8.507], [2.689, 1.898, 13.051], [0.583, 4.335, 8.847], [6.983, 9.282, 10.292], [3.352, 8.412, 11.304], [0.914, 9.46, 9.097], [7.845, 2.907, 6.62], [3.225, 6.445, 14.318], [1.891, 0.14, 9.737], [8.814, 4.104, 6.099], [8.344, 1.584, 5.785], [6.611, 7.559, 8.416], [1.002, 4.284, 5.704], [5.262, 9.753, 6.775], [1.362, 9.98, 6.583], [8.335, 0.04, 6.307], [10.143, 5.045, 6.198], [8.887, 3.066, 13.676], [5.351, 8.254, 6.152], [7.546, 4.93, 11.392], [9.745, 1.888, 12.897], [2.798, 0.661, 8.411], [9.962, 3.617, 14.838], [8.834, 3.29, 16.113], [5.331, 0.727, 14.22], [9.176, 7.733, 5.996], [5.084, 4.227, 6.937], [10.095, 8.07, 7.293], [2.203, 3.553, 6.529], [0.196, 9.522, 7.648], [6.27, 3.27, 6.37], [4.989, 9.603, 8.362], [3.295, 3.289, 12.417], [9.394, 0.018, 7.562], [8.702, 1.667, 10.588], [4.661, 4.247, 10.094], [2.123, 1.965, 6.224], [3.79, 7.903, 14.312], [7.769, 2.804, 14.88], [6.042, 4.551, 10.876], [6.756, 10.362, 6.646], [8.835, 9.25, 5.378], [5.368, 8.066, 14.648], [4.411, 3.532, 13.62], [10.26, 2.956, 9.02], [2.582, 0.539, 6.812], [6.294, 7.138, 6.869], [2.844, 9.841, 10.736], [7.734, 7.048, 6.188], [2.274, 4.56, 12.245], [8.092, 4.028, 12.664], [9.144, 8.729, 16.219], [8.458, 4.36, 10.147], [3.698, 8.684, 12.842], [0.855, 1.064, 10.64], [10.331, 5.324, 7.8], [3.96, 3.031, 10.938], [0.903, 5.237, 10.159], [8.746, 2.882, 9.542], [7.754, 6.443, 11.778], [3.7, 4.014, 6.121], [5.821, 8.66, 9.429], [3.64, 7.531, 19.031], [1.879, 7.312, 23.115], [5.377, 0.629, 24.642], [0.129, 0.942, 22.816], [5.376, 3.436, 24.58], [1.928, 2.261, 20.878], [8.88, 2.062, 23.11], [5.419, 0.926, 19.563], [8.836, 7.644, 21.088], [1.877, 0.629, 24.638], [3.58, 3.672, 20.429], [9.114, 9.878, 17.37], [5.381, 8.689, 24.589], [5.38, 7.313, 23.119], [1.819, 6.962, 17.194], [1.772, 9.97, 20.433], [3.63, 9.978, 24.214], [1.898, 7.51, 20.965], [0.131, 9.98, 24.212], [3.215, 1.976, 15.816], [3.629, 0.943, 22.822], [8.88, 5.877, 24.64], [5.374, 5.875, 24.642], [7.133, 8.721, 22.637], [2.078, 0.884, 19.094], [0.129, 6.195, 22.82], [8.764, 0.851, 18.645], [5.399, 7.537, 20.912], [1.878, 5.876, 24.636], [3.629, 6.196, 22.82], [1.875, 3.436, 24.575], [7.128, 6.197, 22.827], [0.199, 1.793, 19.047], [3.622, 3.466, 22.625], [0.126, 4.725, 24.205], [5.438, 10.031, 20.96], [0.129, 8.716, 22.634], [5.365, 2.314, 21.039], [0.15, 3.481, 20.336], [3.625, 4.726, 24.206], [5.378, 2.062, 23.113], [8.926, 2.353, 20.988], [5.564, 4.681, 20.198], [7.13, 9.979, 24.218], [3.705, 2.204, 19.008], [1.878, 2.061, 23.106], [7.156, 8.686, 20.423], [1.882, 8.687, 24.584], [8.878, 3.438, 24.579], [0.124, 3.467, 22.622], [1.834, 6.263, 19.26], [5.254, 6.259, 18.951], [0.034, 8.735, 20.578], [0.008, 7.397, 19.093], [7.127, 3.47, 22.627], [7.129, 0.947, 22.829], [8.881, 8.688, 24.592], [0.33, 4.848, 18.678], [2.169, 7.249, 11.263], [7.127, 4.727, 24.211], [7.217, 3.493, 20.529], [3.693, 8.868, 20.514], [8.678, 4.734, 20.014], [8.884, 0.63, 24.639], [9.074, 6.034, 18.435], [1.802, 4.756, 20.73], [7.218, 7.105, 19.036], [5.431, 5.917, 17.064], [6.859, 10.114, 18.832], [3.638, 8.72, 22.632], [9.072, 10.039, 20.19], [8.88, 7.315, 23.12], [6.816, 9.593, 12.874], [7.024, 6.162, 15.122], [1.68, 8.571, 16.59], [8.451, 4.594, 16.955], [9.2, 7.905, 10.317], [3.172, 4.796, 16.142], [9.247, 1.991, 16.913], [0.836, 0.98, 15.201], [9.547, 9.955, 11.856], [3.905, 10.22, 18.924], [0.202, 8.816, 15.596], [8.007, 8.992, 15.115], [1.616, 10.113, 17.496], [4.074, 1.86, 14.333], [2.997, 8.927, 15.414], [3.436, 4.999, 18.841], [7.098, 2.144, 18.985], [5.523, 9.795, 16.429]]}, "structure_after_r2SCAN": {"cell_angstrom": [10.5, 10.5, 30.0], "elements": "O O O O O Si O Si O O O O Si O Si O Si O Si O O O O Si O Si Si Si O Si O O O Si O Si Si O Si Si O O Si O O Si O Si O O O O O O O Si Si O O O O Si O O O O O O Si O O Si O Hf O O O O Hf Hf O O Hf O O Hf O O Hf O Hf O O O O O Hf O Hf O O O O O O O Hf O O O Hf Hf Hf O O Hf O Hf Hf O O O Hf Hf Hf O O O O O O Hf Hf Hf O O Hf O O O O O O Hf Ba Ba Ge O Ba Ba O Ba O O O O O Ge O O O Ba", "tags": "000101110101011001100000000101101110000000101101110011000101111110111101122221211211221121212222121122221221211221121212221111222112111211111212111111111111111111", "positions_angstrom": [[1.98, 3.914, 8.117], [7.871, 2.614, 8.235], [5.545, 5.747, 6.739], [4.552, 7.851, 10.184], [4.013, 0.08, 6.159], [9.969, 0.898, 11.408], [3.6, 5.365, 10.232], [2.263, 5.523, 11.097], [9.98, 6.447, 5.358], [9.56, 7.155, 16.567], [4.756, 4.007, 8.507], [2.802, 1.683, 13.027], [0.583, 4.335, 8.847], [6.88, 9.2, 10.372], [3.385, 8.303, 11.213], [0.914, 9.46, 9.097], [7.845, 2.907, 6.62], [3.839, 6.253, 13.82], [1.923, 0.107, 9.731], [8.814, 4.104, 6.099], [8.344, 1.584, 5.785], [6.611, 7.559, 8.416], [1.002, 4.284, 5.704], [5.262, 9.753, 6.775], [1.362, 9.98, 6.583], [8.335, 0.04, 6.307], [10.143, 5.045, 6.198], [8.955, 2.985, 13.604], [5.351, 8.254, 6.152], [7.541, 4.826, 11.401], [9.808, 1.812, 12.825], [2.798, 0.661, 8.411], [10.032, 3.76, 14.596], [9.136, 3.301, 16.001], [5.418, 0.562, 14.422], [9.176, 7.733, 5.996], [5.084, 4.227, 6.937], [10.095, 8.07, 7.293], [2.203, 3.553, 6.529], [0.196, 9.522, 7.648], [6.27, 3.27, 6.37], [4.989, 9.603, 8.362], [3.375, 3.087, 12.396], [9.394, 0.018, 7.562], [8.741, 1.588, 10.536], [4.665, 4.172, 10.103], [2.123, 1.965, 6.224], [4.338, 7.734, 13.95], [8.0, 2.636, 14.91], [6.035, 4.525, 10.873], [6.756, 10.362, 6.646], [8.835, 9.25, 5.378], [5.929, 7.936, 14.146], [4.542, 3.288, 13.55], [10.26, 2.956, 9.02], [2.582, 0.539, 6.812], [6.294, 7.138, 6.869], [2.835, 9.742, 10.699], [7.734, 7.048, 6.188], [2.314, 4.348, 12.247], [7.999, 3.825, 12.627], [9.758, 8.638, 15.947], [8.454, 4.302, 10.148], [3.988, 8.669, 12.637], [0.932, 1.083, 10.612], [10.331, 5.324, 7.8], [4.025, 2.893, 10.896], [0.913, 5.178, 10.196], [8.757, 2.84, 9.536], [7.859, 6.304, 11.832], [3.7, 4.014, 6.121], [5.772, 8.611, 9.421], [4.297, 7.438, 18.637], [2.585, 7.108, 22.724], [6.082, 0.425, 24.252], [0.834, 0.738, 22.426], [6.081, 3.232, 24.19], [2.643, 2.083, 20.478], [9.585, 1.858, 22.719], [6.112, 0.789, 19.191], [9.559, 7.44, 20.671], [2.582, 0.425, 24.247], [4.286, 3.5, 20.057], [9.837, 9.905, 16.972], [6.086, 8.485, 24.198], [6.086, 7.109, 22.728], [2.417, 6.73, 16.844], [2.481, 9.837, 20.042], [4.335, 9.773, 23.823], [2.598, 7.346, 20.593], [0.836, 9.775, 23.822], [3.222, 2.0, 15.795], [4.334, 0.739, 22.432], [9.585, 5.672, 24.249], [6.08, 5.671, 24.252], [7.838, 8.517, 22.247], [2.791, 0.751, 18.664], [0.834, 5.991, 22.43], [9.414, 0.782, 18.4], [6.062, 7.368, 20.522], [2.583, 5.671, 24.245], [4.334, 5.992, 22.429], [2.581, 3.232, 24.184], [7.834, 5.993, 22.436], [0.919, 1.633, 18.646], [4.328, 3.261, 22.234], [0.832, 4.521, 23.814], [6.12, 9.876, 20.587], [0.834, 8.512, 22.244], [6.062, 2.153, 20.669], [0.845, 3.316, 19.954], [4.33, 4.522, 23.816], [6.083, 1.857, 22.723], [9.606, 2.112, 20.528], [6.267, 4.517, 19.81], [7.836, 9.775, 23.828], [4.431, 2.071, 18.626], [2.583, 1.857, 22.716], [7.866, 8.557, 20.08], [2.588, 8.483, 24.193], [9.583, 3.233, 24.188], [0.829, 3.263, 22.231], [2.498, 6.099, 18.906], [5.896, 6.152, 18.636], [0.761, 8.62, 20.209], [0.738, 7.312, 18.72], [7.832, 3.266, 22.237], [7.834, 0.742, 22.438], [9.586, 8.484, 24.201], [0.956, 4.722, 18.363], [2.201, 7.143, 11.341], [7.832, 4.522, 23.821], [7.904, 3.365, 20.165], [4.361, 8.737, 20.149], [9.403, 4.598, 19.797], [9.589, 0.426, 24.249], [9.702, 5.987, 18.249], [2.501, 4.575, 20.35], [7.865, 6.998, 18.723], [6.032, 6.184, 16.698], [7.578, 9.98, 18.498], [4.343, 8.515, 22.242], [9.746, 9.862, 19.852], [9.586, 7.111, 22.729], [7.075, 9.869, 12.876], [7.761, 6.221, 14.759], [2.251, 8.357, 16.275], [8.794, 4.586, 16.876], [9.144, 7.826, 10.307], [3.84, 4.768, 15.816], [9.792, 2.072, 16.741], [0.988, 0.87, 15.145], [9.645, 9.893, 11.719], [4.602, 10.082, 18.545], [0.793, 8.626, 15.262], [8.58, 8.858, 14.873], [2.234, 9.867, 17.199], [4.152, 1.676, 14.387], [3.636, 8.603, 15.199], [4.153, 4.884, 18.49], [7.742, 2.034, 18.618], [6.015, 9.086, 16.418]]}, "run_times": ["melt and quench of 2 cells with the learned potential PET-MAD, 64 runs (162 atoms): 2,371 to 5,927 s each on 4 vCPUs (AMD EPYC, Intel Xeon).", "r²SCAN relaxation, 126 runs (162 atoms): 121 to 983 s each on 16 vCPUs (AMD EPYC, Intel Xeon).", "HSE06 single point, 4 runs (162 atoms): 377 to 1,024 s each on 16 vCPUs (AMD EPYC, Intel Xeon).", "r²SCAN relaxation (162 atoms): 635 s on 16 vCPUs (AMD EPYC)."]}